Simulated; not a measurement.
{"formula": "Zn2TeSe", "space_group": "P3m1", "property": "point defect", "of": {"defect": "Al on Zn's site", "site": ["Zn", "1b", "1/3", "2/3", 0.4679]}, "method": {"name": "r²SCAN+rVV10 supercell at one k-point, searched from several starting structures in PBEsol, corrected for its size, and set against HSE06's band edges", "program": "VASP 6.6.1, with our DFT code for the band edges and the permittivity, and pydefect 0.10.1 for the correction"}, "notes": ["Charges from +1 to −1 were calculated, in a supercell of 48 atoms whose images lie 10.7 Å apart. There, at one mean-value k-point, away from Γ, VASP relaxed twelve defect structures with PBEsol, and then, with r²SCAN+rVV10, the best at each charge that the defect held. A relaxation stops, often at its first step in the second functional, once it is predicted to gain under 4 meV more in the first or 8 meV in the second, and that gain is counted. One that runs out of steps may have up to 50 meV left. The size correction (after Kumagai and Oba) uses a static permittivity of 9.7 to 10.1 by axis. Of two sites it is on the one that is lowest at a charge of +1, by 0.10 eV in PBEsol. Its other charges were started only there, and on another site its levels may differ.", "Only the nearest neighbours are listed, so longer bonds may be left out.", "The remaining notes are on the crystal's structure and ground state.", "Without spin–orbit coupling, a narrow gap in r²SCAN+rVV10 of a compound of Sb, Te, Hg or Tl can be too wide as well as too narrow.", "With spin–orbit coupling a gap in r²SCAN+rVV10 is usually too narrow, so it needn't be nearer the real one than the gap without."], "caution": "Some of these results are doubtful; see the notes after them.", "structure": {"cell": {"a": 4.139, "c": 6.809}, "sites": [["Zn", "1a", 0, 0, 0], ["Zn", "1b", "1/3", "2/3", 0.4679], ["Te", "1a", 0, 0, 0.613], ["Se", "1b", "1/3", "2/3", 0.1092]], "relaxed_in": "r²SCAN+rVV10", "starting_structure": "a calculated one from the Alexandria database"}, "values": {"host_band_gap_eV": 1.5, "stable_charges": [1, 0], "transition_levels": [{"charges": "+1/0", "above_valence_band_eV": 1.48, "below_conduction_band_eV": 0.02, "kind": "shallow donor"}], "formation_energy_with_fermi_level_at_valence_band_top_eV": {"+1": -0.69, "0": 0.79}, "formation_energy_with_fermi_level_in_mid_gap_eV": 0.06, "growth_for_these_energies": {"favours_the_defect": "most", "chemical_potentials_from_elements_at_0_K_eV": {"Al": -0.1, "Zn": 0.0}, "in_equilibrium_with": ["the phases into which the crystal would decompose, in its place", "elemental Zn", "solid ZnSe from the Materials Project", "solid ZnAl₂Se₄ from the Materials Project"]}}, "ground_state": {"method": "r²SCAN+rVV10", "program": "our DFT code", "energy_above_hull_meV_per_atom": 36, "magnetic_order": "none"}, "notes_on_the_results": {"notes": ["Aligned by the mean electrostatic potential, HSE06's valence-band top lies 0.26 eV below r²SCAN+rVV10's, and its conduction-band bottom 0.26 eV above r²SCAN+rVV10's, whose gap is 0.99 eV with the supercell's settings. These values leave out spin–orbit coupling, which narrows the ground state's gap by 0.26 eV. Unless it is said below, a deep level stays put while those edges move, so its depth changes by that edge's shift.", "The level (+1/0) is shallow: no deeper state of its electron was found by a search that began in PBEsol, and a hydrogen-like model with a calculated band mass of 0.15 free-electron masses binds it by roughly 0.021 eV.", "At a charge of +1, it has 1 Se at 2.41 Å and 3 Te at 2.58 Å, where Zn had 1 Se at 2.44 Å and 3 Te at 2.59 Å.", "These energies put the crystal 36 meV per atom above its competing phases of other formulas, so it is taken as level with them, which narrows the chemical potentials' range or fixes them.", "At a charge of −1 the extra electrons spread widely from each of the search's usual starting structures that settled in PBEsol, whose conduction band lies too low. So four distorted starting structures were relaxed again at a k-point where that band lies 0.48 eV higher. The lowest structure that kept those electrons localised was relaxed in r²SCAN+rVV10 at the usual k-point, and kept them there too.", "With the Fermi level at the valence-band top, the formation energy is 3.61 eV at a charge of −1. By these runs that charge is never stable, and in a larger cell the defect may not keep it.", "With the Fermi level less than 0.69 eV above the valence-band top its energy is below zero, so it would form until it had pushed the Fermi level back.", "The remaining notes are on the crystal's structure and ground state.", "Another structure of this formula, one from Alexandria in space group I-42d, lies 22 meV per atom below the crystal."], "on_the_method": {"known_error": "Twenty donors' levels were 0.15 eV from measured ones on average, but the seven deeper than 0.1 eV were 0.4 off and the worst 1.4; formation energies were 0.5 eV off for Schottky and Frenkel pairs, nearly all in halides, and a like calculation of neutral oxygen vacancies was 0.8 eV off."}}, "run_times": {"this_property": ["Our DFT code, r²SCAN single point, 2 runs (4 atoms): 5 s (144 k-points) and 7 s (450 k-points) on 4 vCPUs (AMD EPYC).", "Our DFT code, r²SCAN single point with band energies, 2 runs (4 atoms, 144 k-points): 5 s (bands at 4 k-points) and 9 s (bands at 82 k-points) on 4 vCPUs (AMD EPYC).", "Our DFT code, HSE06 single point (4 atoms, 196 k-points): 19 s on 16 vCPUs (AMD EPYC).", "Our DFT code, r²SCAN single point with band energies (4 atoms, 240 k-points, bands at 4 k-points): 5 s on 4 vCPUs (AMD EPYC).", "Our DFT code, r²SCAN DFPT Γ-point phonons, permittivity and Born charges with their ground state (4 atoms, 288 k-points, 972-point k-mesh for the density and further k-points of its own for the field's response): 25 s on 16 vCPUs (AMD EPYC).", "pydefect, finite-size charge corrections, 12 runs: 2 to 3 s each on 4 vCPUs (AMD EPYC), summing to 25 s.", "Its runs, timed or not, include those on the perfect crystal, and any on an element, but not those behind its hull of competing phases."]}}